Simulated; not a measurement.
{"material": "amorphous Sn₁₃Se₈₇", "family": "infrared chalcogenide glasses", "design": {"base": "Se", "second": "Sn", "second_percent": 13, "third": null, "third_percent": 0, "fourth": null, "fourth_percent": 0}, "nominal_atomic_percent": {"Se": 87.0, "Sn": 13.0}, "method": "One cell of this glass, which learned potentials quenched from the melt and DFT then relaxed. One cell's values scatter about the glass's. The melts were cooled under a load, which was chosen to bring six trial glasses near their measured densities. So fast a quench leaves more disorder than a real glass has, and the composition may really crystallise or unmix. VASP then calculated the cells in r²SCAN+rVV10 at one k-point, without spin. A learned potential proposes how the ions follow a strain or a field, and directions in which it slides are pinned. That can leave one cell's modulus a fifth too high. The moduli are Voigt's averages, an upper bound. Neighbours are counted within 0.4 Å of the sum of their covalent radii but not across four-membered rings, and their means are over the atoms. The mean bond length averages each kind of bond's median. The formation energy is from the elements' crystals and molecules, with no correction. The electrons' responses are plain r²SCAN's. The spectrum is of independent electrons on a finer mesh, with the empty bands raised by HSE06's shift. Tauc's line is fitted where α is 100,000 to 400,000 per cm. The index is at 1550 nm, from that spectrum alone. The index leaves out the defects' absorption, below the Tauc gap or under 0.25 eV in r²SCAN. A nearly gapless cell's index can be a fifth from the others'.", "check_against_measurements": {"summary": "Against measurements on chalcogenide films and glasses, this method's mean error, and its root-mean-square error in a change, were: density 3% low and 4% (32 cases, and 1 with no value); Young's modulus 14% low and 20% (32 cases); index 7% high and 11% (18 cases); dielectric constant κ 4% high and 24% (8 cases, and 2 with no value); Tauc gap 22% low and 29% (27 cases). Over amorphous materials of all sorts, they were 1% high and 2% for 50 bond lengths, and 1% high and 13% for 53 coordination numbers. Between like materials the Tauc gap did no better than predicting no change. There were too few cases to judge dielectric constant κ. No formation energy or thermal conductivity was compared.", "properties": {"density": {"bar": "met", "least_change_taken_as_resolved": "10%"}, "Young's modulus": {"bar": "missed, with an error in a change of 20%, against a bar of 13% and 44% for predicting no change", "least_change_taken_as_resolved": "22%"}, "refractive index": {"bar": "missed, with an error in a change of 11%, against a bar of 3.5% and 22% for predicting no change", "least_change_taken_as_resolved": "13%"}, "mean bond length": {"bar": "missed, with an error in a change of 2.7% among films, against a bar of 2% and 22% for predicting no change", "least_change_taken_as_resolved": "4%"}, "mean coordination number": {"bar": "missed, with an error in a change of 13% (15% among films), against a bar of 10% and 69% for predicting no change", "least_change_taken_as_resolved": "17%"}}, "failed": {"Tauc gap, between like materials": "an error in a change of 29%, against a bar of 9% and 24% for predicting no change"}}, "atoms_in_the_cell": {"Se": 87, "Sn": 13}, "density_g_per_cm3": 4.455, "youngs_modulus_gpa": 12.699, "mean_coordination": 2.26, "mean_bond_length_angstrom": 2.462, "formation_energy_ev_per_atom": -0.059, "static_dielectric_constant": 9.055, "refractive_index": 2.67, "tauc_gap_ev": 1.409, "bulk_modulus_gpa": 10.781, "shear_modulus_gpa": 4.871, "electronic_dielectric_constant": 6.953, "hse06_gap_between_levels_at_gamma_ev": 1.779, "failures": [], "structure_from_the_learned_potential": {"cubic_cell_side_angstrom": 14.554, "positions_angstrom": {"Se": [[8.989, 6.34, 2.358], [6.327, 0.201, 1.349], [3.329, 9.468, 7.044], [10.261, 0.012, 11.228], [13.644, 11.474, 0.974], [4.472, 10.331, 4.429], [1.183, 3.63, 3.375], [11.979, 6.944, 4.148], [11.73, 1.822, 10.992], [6.364, 5.762, 13.392], [5.321, 2.779, 3.383], [13.764, 2.933, 8.212], [6.533, 9.859, 1.47], [10.764, 6.274, 11.603], [13.176, 0.993, 5.004], [5.683, 4.177, 1.437], [11.644, 2.068, 8.601], [2.709, 4.736, 13.854], [4.944, 11.354, 2.344], [13.881, 2.609, 14.164], [9.11, 11.775, 14.183], [6.444, 5.812, 8.107], [7.252, 9.149, 12.415], [8.109, 1.997, 8.078], [8.719, 6.396, 10.401], [4.965, 1.495, 14.454], [13.807, 13.287, 4.779], [8.151, 8.65, 10.287], [8.576, 10.943, 1.756], [4.473, 2.391, 8.847], [11.055, 8.642, 5.581], [12.315, 10.164, 2.398], [14.021, 6.476, 0.954], [4.674, 13.223, 8.065], [5.396, 7.779, 12.647], [10.303, 5.369, 13.683], [3.816, 8.333, 9.063], [13.682, 7.925, 10.411], [12.113, 7.293, 8.806], [1.243, 11.587, 1.859], [0.843, 8.078, 3.857], [8.333, 0.645, 4.982], [11.128, 3.399, 2.22], [7.26, 8.679, 5.356], [6.589, 6.221, 2.303], [4.181, 6.104, 8.545], [9.573, 1.665, 13.967], [9.131, 7.951, 6.637], [9.72, 13.924, 6.429], [3.934, 6.028, 4.779], [8.005, 4.34, 4.936], [2.553, 3.297, 9.777], [9.161, 3.803, 6.893], [13.731, 5.872, 13.244], [6.474, 13.958, 12.038], [9.809, 11.75, 5.56], [6.515, 11.824, 7.73], [7.845, 12.266, 11.134], [0.969, 9.419, 12.81], [1.684, 12.897, 8.31], [11.865, 4.98, 5.394], [5.419, 4.684, 11.484], [11.084, 10.877, 11.295], [1.398, 6.136, 12.434], [0.534, 9.452, 9.308], [2.777, 0.915, 0.566], [6.593, 13.76, 4.492], [8.165, 12.986, 8.925], [2.586, 14.268, 4.385], [10.574, 13.903, 2.267], [2.507, 0.355, 11.85], [10.956, 10.677, 8.936], [9.054, 2.604, 1.541], [4.181, 11.05, 11.297], [3.696, 7.977, 1.036], [4.231, 11.754, 13.528], [1.155, 6.053, 7.256], [6.378, 2.581, 11.561], [9.736, 7.344, 0.429], [13.89, 10.413, 5.91], [0.321, 11.638, 12.425], [4.458, 2.612, 6.48], [11.983, 12.922, 11.805], [8.396, 2.68, 10.346], [13.99, 13.546, 8.709], [14.174, 0.659, 0.858], [1.089, 1.574, 10.42]], "Sn": [[6.355, 6.279, 5.535], [8.034, 14.142, 14.082], [2.172, 12.566, 10.835], [3.324, 8.173, 3.539], [2.953, 1.829, 2.97], [2.57, 10.123, 0.171], [4.611, 0.115, 5.893], [12.323, 1.155, 2.615], [0.985, 8.492, 6.438], [13.294, 5.397, 7.508], [11.652, 12.207, 3.811], [13.369, 11.124, 8.299], [0.781, 4.268, 0.949]]}}, "structure_relaxed_by_dft": {"cubic_cell_side_angstrom": 14.637, "positions_angstrom": {"Se": [[9.04, 6.392, 2.355], [6.399, 0.156, 1.369], [3.313, 9.523, 7.063], [10.303, 0.074, 11.264], [13.71, 11.549, 0.98], [4.447, 10.368, 4.398], [1.222, 3.649, 3.363], [12.001, 6.959, 4.246], [11.816, 1.849, 11.118], [6.416, 5.819, 13.461], [5.426, 2.831, 3.395], [13.876, 2.956, 8.306], [6.573, 9.937, 1.486], [10.78, 6.354, 11.657], [13.229, 1.054, 5.036], [5.747, 4.282, 1.442], [11.767, 2.058, 8.714], [2.69, 4.527, 13.8], [4.913, 11.412, 2.319], [14.001, 2.556, 14.25], [9.155, 11.86, 14.269], [6.431, 5.805, 8.144], [7.283, 9.181, 12.464], [8.061, 2.031, 8.045], [8.754, 6.454, 10.411], [5.112, 1.565, 14.569], [13.878, 13.427, 4.863], [8.124, 8.709, 10.315], [8.546, 11.146, 1.787], [4.558, 2.475, 8.873], [11.045, 8.656, 5.655], [12.452, 10.254, 2.486], [14.069, 6.397, 0.823], [4.679, 13.346, 8.193], [5.414, 7.841, 12.721], [10.31, 5.426, 13.722], [3.829, 8.384, 9.069], [13.691, 7.925, 10.431], [12.165, 7.31, 8.758], [1.248, 11.712, 1.827], [0.799, 8.162, 3.889], [8.349, 0.589, 4.96], [11.21, 3.413, 2.169], [7.239, 8.74, 5.417], [6.633, 6.327, 2.305], [4.158, 6.142, 8.566], [9.571, 1.693, 14.041], [9.091, 8.044, 6.73], [9.743, 13.998, 6.44], [3.932, 6.056, 4.773], [8.014, 4.447, 4.929], [2.627, 3.265, 9.879], [9.127, 3.861, 6.903], [13.956, 5.836, 13.169], [6.512, 14.042, 12.096], [9.902, 11.814, 5.589], [6.519, 11.938, 7.841], [7.955, 12.379, 11.208], [1.004, 9.475, 12.923], [1.684, 12.956, 8.385], [11.911, 4.973, 5.454], [5.463, 4.683, 11.601], [11.21, 10.954, 11.421], [1.57, 6.206, 12.55], [0.534, 9.43, 9.367], [2.922, 1.004, 0.57], [6.557, 13.819, 4.568], [8.234, 13.069, 8.97], [2.648, 14.371, 4.367], [10.683, 13.974, 2.291], [2.513, 0.251, 11.972], [11.012, 10.707, 9.074], [9.103, 2.606, 1.559], [4.285, 11.076, 11.416], [3.665, 8.005, 1.047], [4.273, 11.824, 13.646], [1.158, 6.085, 7.269], [6.501, 2.611, 11.581], [9.762, 7.376, 0.398], [13.903, 10.446, 6.008], [0.362, 11.691, 12.443], [4.474, 2.638, 6.484], [12.011, 13.073, 11.858], [8.465, 2.75, 10.261], [14.071, 13.526, 8.933], [14.279, 0.632, 0.919], [1.178, 1.504, 10.506]], "Sn": [[6.333, 6.326, 5.594], [8.066, 14.221, 14.147], [2.251, 12.554, 10.886], [3.279, 8.201, 3.545], [3.059, 1.884, 2.998], [2.59, 10.205, 0.188], [4.602, 0.119, 5.986], [12.404, 1.179, 2.624], [0.96, 8.537, 6.469], [13.389, 5.396, 7.547], [11.765, 12.314, 3.871], [13.435, 11.123, 8.418], [0.82, 4.237, 0.925]]}}, "run_times": ["melt and quench on a learned NEP in LAMMPS, and an anneal on PET-MAD-S 1.6, 6 runs (100 atoms): 993 to 1,337 s each on 4 vCPUs (AMD EPYC, Intel Xeon).", "r²SCAN+rVV10 relaxation in VASP, 6 runs (100 atoms): 305 to 1,516 s each on 16 vCPUs (AMD EPYC, Intel Xeon).", "r²SCAN response to a field in VASP, with no result: 118 s on 16 vCPUs (AMD EPYC).", "r²SCAN+rVV10 elastic constants in VASP, 6 runs (100 atoms): 711 to 1,106 s each on 16 vCPUs (AMD EPYC, Intel Xeon).", "HSE06 levels in VASP, 4 runs (100 atoms): 170 to 297 s each on 16 vCPUs (AMD EPYC, Intel Xeon).", "r²SCAN optical spectrum in VASP, 4 runs (100 atoms): 382 to 785 s each on 16 vCPUs (AMD EPYC).", "r²SCAN response to a field in VASP, 3 runs (100 atoms): 1,708 to 2,607 s each on 16 vCPUs (AMD EPYC).", "r²SCAN+rVV10 force constants in VASP, 3 runs (100 atoms): 370 to 647 s each on 16 vCPUs (AMD EPYC)."]}